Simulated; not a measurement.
{"property": "XPS core-level shifts at a defect", "host": "β-Si₃N₄", "formula": "Si3N4", "space_group": "P6_3/m", "defect": "Ge on a site of Si", "symbol": "Ge_Si(-2)", "charge": -2, "series": ["Core-level shifts of Ge in β-Si₃N₄", "Core-level shifts of the host's atoms around a guest on a site of Si in β-Si₃N₄"], "method": "Every value is calculated by DFT, and not measured, in the plane-wave PAW program VASP 6.6.1. The cell has 168 sites, on a lattice from r²SCAN in our DFT code, with one mean-value k-point, a cutoff of 410 eV, a finer grid for the density than usual and the PAW files Ge_d_GW, N and Si_GW. The start is the lowest state of this charge in an earlier search of many sites, shapes and spins, in r²SCAN and HSE06. Its relaxation is in the meta-GGA r²SCAN, as a closed shell. That state's bonds, charges and core levels are used to choose at most three atoms, within 5.5 Å of the defect. On that structure, r²SCAN, the screened hybrid HSE06 and the GGA PBEsol give each one's binding energy as the difference of two total energies (ΔSCF), without and with a whole core hole. Its electron leaves the cell, the valence electrons relax, and the atoms and the other core electrons are held. The hole has no spin, and there is no spin–orbit coupling. Such an energy holds a constant of the PAW file, so only its shift is given, from a reference in the same supercell. Our own code aligns each cell with the perfect one by its far atoms' core levels, and takes out the potential of a charged defect's images, as Kumagai and Oba's point charges (Phys. Rev. B 89, 195205) in the crystal's calculated static permittivity. Bader charges are from critic2, with the smooth valence density summed in the whole density's basins, so they can differ from all-electron ones. The warm-ups start from neutral atoms' density, which in a charged cell draws a harmless warning from VASP's mixer (BRMIX).", "definitions": "A positive shift is to a higher binding energy. It's that between two peaks of one sample, with one Fermi level, in the limit of few defects. A defect that moves the Fermi level also moves all the peaks together, which isn't counted. A charged defect's own potential is counted, with no screening by free carriers or by a nearby defect of the other sign. The initial-state part is from the Kohn–Sham core level in the ground state, and the screening part is the rest, which is negative where the electrons screen the hole better than at the reference. The final state is the one that an SCF with a closed shell reached, and there are no satellites, widths or intensities. Few atoms lie beside a dilute defect, so a shift doesn't show that its peak could be seen. A small v is a vacancy.", "lab_check": "This method missed its lab check, whose mark was a mean miss of 25%. On 36 shifts of a host's atom with one or two known bonds changed, r²SCAN's mean miss was 0.63 eV, or 56% of the measured shifts' mean size (59% in HSE06 and 52% in PBEsol). Of the 34 that were measured at 0.3 eV or more, it gave 33 the right sign and 1 almost no shift, but it gave the smaller shift of Si–H in silicon the wrong sign. All are lines of O, C, Si, Ge or As, so no metal's line was checked, and none was measured at a lone defect in a bulk crystal. They are of the same bond at a surface, at an interface or in a film, where its strain, screening and charge differ. Our shift was too large in 13 of the 14 where our defect was charged (mostly O–H), and too small in 15 of the 22 where it was neutral. On 6 shifts between two forms of a guest, mostly in heavily doped or implanted samples, r²SCAN's mean miss was 2.55 eV (89%), with every sign right. Most of that miss is from two shifts in SiO₂ between forms of opposite charge, which it made about 2.5 times too large.", "known_error": "In our tests in r²SCAN, a cell about twice as large moved 35 shifts at 16 charged defects by a mean 0.02 eV (1.5% of their mean size) and at most 0.08, and 12 shifts at 6 neutral ones by a mean 0.04 eV (6%) and at most 0.15, at a deep defect in silicon. A cutoff of 600 eV with harder PAW files for the light elements moved 20 shifts by a mean 0.01 eV (0.7%). Like atoms' core levels in the perfect cells differ by up to 0.04 eV, and mostly by under 0.01, so a shift of under 0.1 eV means little. Searching 61 defects again, with three times the random moves, found a lower state at 7 of their 183 stable charges (4%).", "lines": [{"line": "Ge 2p", "atom": "Ge1", "which": "the defect's own Ge", "neighbours_in_r²SCAN": "3 N at 1.94 to 2.01 Å", "Bader_charge_in_r²SCAN_e": 1.11, "against": "the line of Ge_Si(0) in the same crystal", "shift_eV": {"r²SCAN": -2.77, "HSE06": -2.77, "PBEsol": -2.66}, "agreement_between_methods": "The three methods agree on the sign. They span 0.11 eV, or 4% of their mean size.", "parts_in_r²SCAN_eV": {"initial_state": -2.66, "screening": -0.11}, "alignment_and_images_included_in_r²SCAN_eV": -0.86, "reference_sites_in_r²SCAN": [{"neighbours": "4 N at 1.82 Å", "Bader_charge_e": 2.19}]}, {"line": "N 1s", "atom": "N3", "which": "the N whose bonds the defect changes most, or one of several such, which is on or near a site of its own, 1.8 Å from the nearest part of the defect", "neighbours_in_r²SCAN": "2 Si at 1.69 Å and 1 Ge at 2.01 Å", "Bader_charge_in_r²SCAN_e": -2.15, "against": "the line of N on the same kind of site in the perfect crystal", "shift_eV": {"r²SCAN": -2.12, "HSE06": -2.14, "PBEsol": -2.04}, "shift_from_the_mean_line_of_all_its_sites_eV": {"r²SCAN": -2.02, "HSE06": -2.04, "PBEsol": -1.95}, "agreement_between_methods": "The three methods agree on the sign. They span 0.10 eV, or 5% of their mean size.", "parts_in_r²SCAN_eV": {"initial_state": -1.77, "screening": -0.35}, "alignment_and_images_included_in_r²SCAN_eV": -0.86, "reference_sites_in_r²SCAN": [{"is_this_atom's": true, "share": 0.75, "neighbours": "3 Si at 1.73 to 1.74 Å", "Bader_charge_e": -2.33, "shift_from_the_mean_eV": 0.1}, {"share": 0.25, "neighbours": "3 Si at 1.73 Å", "Bader_charge_e": -2.33, "shift_from_the_mean_eV": -0.3}]}, {"line": "N 1s", "atom": "N2", "which": "of the N at and around the defect, the one with the largest initial-state shift, which is on or near a site of its own, 1.8 Å from the nearest part of the defect", "neighbours_in_r²SCAN": "2 Si at 1.62 Å", "Bader_charge_in_r²SCAN_e": -2.23, "against": "the line of N on the same kind of site in the perfect crystal", "shift_eV": {"r²SCAN": -3.54, "HSE06": -3.58, "PBEsol": -3.39}, "shift_from_the_mean_line_of_all_its_sites_eV": {"r²SCAN": -3.85, "HSE06": -3.88, "PBEsol": -3.68}, "agreement_between_methods": "The three methods agree on the sign. They span 0.19 eV, or 5% of their mean size.", "parts_in_r²SCAN_eV": {"initial_state": -3.39, "screening": -0.15}, "alignment_and_images_included_in_r²SCAN_eV": -0.84, "reference_sites_in_r²SCAN": [{"share": 0.75, "neighbours": "3 Si at 1.73 to 1.74 Å", "Bader_charge_e": -2.33, "shift_from_the_mean_eV": 0.1}, {"is_this_atom's": true, "share": 0.25, "neighbours": "3 Si at 1.73 Å", "Bader_charge_e": -2.33, "shift_from_the_mean_eV": -0.3}]}], "structure_in_r²SCAN": {"shape": "One Ge lies between the sites, with 3 N at 1.94 to 2.01 Å. A 4-fold site of Si is empty, 1.63 Å from the Ge.", "largest_force_eV_per_Å": 0.03, "triplet_above_the_closed_shell_at_this_structure_and_k_point_eV": 3.44, "nearest_and_most_shifted_atoms": {"columns": "atom, x, y and z (Å from the defect's middle), Bader charge (e), and initial-state shift (eV; Ge 2p, N 1s and Si 2p) from its own site in the perfect crystal, or for one of the defect's own atoms from its reference", "rows": ["Ge1 0.681 0.446 -0.001 +1.11 -2.66", "N2 -2.367 -1.161 0.000 -2.23 -3.39", "N3 0.319 -0.835 1.499 -2.15 -1.77", "N4 0.318 -0.836 -1.501 -2.15 -1.77", "N5 -1.001 1.417 -0.001 -2.15 -1.77", "N6 2.643 -1.262 0.000 -2.33 -0.85", "Si7 1.786 -1.669 -1.486 +3.10 -1.17", "Si8 1.786 -1.668 1.487 +3.10 -1.17", "Si9 -0.645 -0.432 2.823 +3.10 -1.14", "Si10 -0.646 -0.431 -2.825 +3.10 -1.13", "Si11 -0.963 2.286 1.444 +3.11 -1.20", "Si12 -0.963 2.286 -1.446 +3.11 -1.20", "Si13 -2.473 -2.775 0.001 +3.09 -1.90", "Si14 -3.605 -0.118 0.000 +3.09 -1.88", "N15 -0.908 -3.586 0.001 -2.33 -1.17", "N16 0.482 3.284 1.465 -2.34 -0.80", "N17 -5.139 -1.037 0.001 -2.34 -1.20"]}, "references": {"Ge_Si(0)": "One Ge lies on a 4-fold site of Si, with 4 N at 1.82 Å."}, "primitive_cell_Å": ["0.0000 0.0000 -2.9061", "3.8027 -6.5865 0.0000", "-7.6055 0.0000 0.0000"], "supercell_matrix": [[0, 2, 1], [0, 1, -1], [-4, -1, 0]], "nearest_image_Å": 13.2}, "run_times": ["r²SCAN relaxation in VASP, with core levels and a triplet's single point, 2 runs (168 atoms): 635 to 672 s each on 16 vCPUs (AMD EPYC).", "r²SCAN relaxation of the perfect cell in VASP, with core levels (168 atoms): 312 s on 16 vCPUs (AMD EPYC).", "r²SCAN single point in VASP, and its Bader charges in critic2, 3 runs (168 atoms): 414 to 428 s each on 16 vCPUs (AMD EPYC).", "r²SCAN single points without a core hole and with each, in VASP, from a semilocal warm-up, 3 runs (168 atoms): 261 to 772 s each on 16 vCPUs (AMD EPYC, Intel Xeon).", "HSE06 single point without a core hole, in VASP, from a semilocal warm-up, 3 runs (168 atoms): 697 to 884 s each on 16 vCPUs (AMD EPYC, Intel Xeon).", "HSE06 single point with a core hole, in VASP, from a semilocal warm-up, 6 runs (168 atoms): 893 to 1,338 s each on 16 vCPUs (AMD EPYC, Intel Xeon).", "PBEsol single points without a core hole and with each, in VASP, from a semilocal warm-up, 3 runs (168 atoms): 326 to 865 s each on 16 vCPUs (AMD EPYC).", "PBEsol single point without a core hole, in VASP, from a semilocal warm-up (168 atoms): 283 s on 16 vCPUs (AMD EPYC)."]}